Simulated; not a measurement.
{"series": "The resistivity of foreign atoms on the Al site of NiAl", "what_changes": "the foreign element", "about": "These values are gathered from the members' own records, and the series may have further members that aren't given here. A pair of members is compared in the methods that have both. The methods disagree on it if two put it in opposite orders, each by more than any stated margin, and it's otherwise too close to tell if one is within that margin. Signs are counted likewise. A percentage is null where the mean size is within the margin. Agreement between methods doesn't show that they're right.", "quantities": [{"quantity": "the added resistivity in the dilute limit, in µΩ·cm per at.%, as a mean over directions", "methods_and_checks": ["The cold residual resistivity of a lone relaxed defect, by plane-wave PAW DFT, with no spin–orbit coupling. This method passed its lab check on elemental metals. The main method differed from the measured residual resistivities of 67 solutes and vacancies, in 12 elemental metals, by 30% on average, where our limit for passing is 35%. The 6 vacancies were off by a factor of 1.6 on average (5 too high), and the 12 solutes in cobalt by a factor of 1.6 on average (11 too low). The worst was a magnetic solute, too low by a factor of 4.9 in r²SCAN, but within a quarter in three other functionals. The main method differed from 6 less certain values, among them Ru's only two, by a factor of 2.3 on average. We found no measurement for Rh, Ir or a compound."], "members": [{"member": "B", "note": "In r²SCAN, PBEsol and RPBE the program warns that the defect's disturbance fills the supercell.", "r²SCAN": 3.53, "PBEsol": 3.25, "RPBE": 3.19, "LAK": 3.86}, {"member": "C begun on the Al site, with a host atom displaced", "note": "A host atom has moved 1.72 Å from its site, so the name says only how the defect began, and the method is less reliable for it.", "r²SCAN": 11.4, "PBEsol": 11.2, "RPBE": 11.1, "LAK": 11.7}, {"member": "O bound to a vacancy on the Al site", "note": "In r²SCAN it's only metastable, since the same atoms are 1.24 eV lower as a pair: O at a vacancy of Ni, near Ni on the Al site. Another form lies within 0.04 eV, and may be the real one.", "r²SCAN": 11.4, "PBEsol": 11.4, "RPBE": 11.5, "LAK": 11.6}, {"member": "F bound to a vacancy on the Al site", "note": "In r²SCAN it's only metastable, since the same atoms are 0.63 eV lower as a pair: F at a vacancy of Ni, near Ni on the Al site.", "r²SCAN": 11.0, "PBEsol": 10.7, "RPBE": 10.7, "LAK": 11.5}, {"member": "Mg", "r²SCAN": 0.816, "PBEsol": 0.765, "RPBE": 0.776, "LAK": 0.881}, {"member": "Si", "r²SCAN": 0.77, "PBEsol": 0.74, "RPBE": 0.758, "LAK": 0.8}, {"member": "P", "r²SCAN": 2.78, "PBEsol": 2.74, "RPBE": 2.9, "LAK": 2.86}, {"member": "S", "note": "Another form lies within 0.04 eV, and may be the real one.", "r²SCAN": 7.35, "PBEsol": 7.4, "RPBE": 7.92, "LAK": 7.49}, {"member": "Cl", "r²SCAN": 12.0, "PBEsol": 11.9, "RPBE": 12.1, "LAK": 12.2}, {"member": "Ar", "r²SCAN": 11.8, "PBEsol": 11.7, "RPBE": 11.5, "LAK": 11.9}, {"member": "Ti", "r²SCAN": 6.19, "PBEsol": 6.49, "RPBE": 6.32, "LAK": 5.87}, {"member": "V", "r²SCAN": 10.6, "PBEsol": 11.6, "RPBE": 11.3, "LAK": 9.99}, {"member": "Cr", "r²SCAN": 6.08, "PBEsol": 6.65, "RPBE": 6.03}, {"member": "Mn", "r²SCAN": 2.9, "PBEsol": 3.52, "RPBE": 3.05}, {"member": "Fe", "note": "The functionals differ widely here. A magnetic defect's scattering depends on how near each puts its spin-split levels to the Fermi level, so the first one's value is no surer than the others'.", "r²SCAN": 4.41, "PBEsol": 6.08, "RPBE": 5.22}, {"member": "Co", "note": "Its final runs have a smearing of 0.03 eV, in place of our usual 0.1, unless this note says otherwise. The functionals differ widely here. A magnetic defect's scattering depends on how near each puts its spin-split levels to the Fermi level, so the first one's value is no surer than the others'.", "r²SCAN": 3.51, "PBEsol": 8.96, "RPBE": 11.3}, {"member": "Cu", "r²SCAN": 1.49, "PBEsol": 1.43, "RPBE": 1.46, "LAK": 1.58}, {"member": "Zn", "r²SCAN": 0.409, "PBEsol": 0.388, "RPBE": 0.401, "LAK": 0.439}, {"member": "Ga", "r²SCAN": 0.11, "PBEsol": 0.112, "RPBE": 0.101, "LAK": 0.093}, {"member": "Ge", "r²SCAN": 0.681, "PBEsol": 0.669, "RPBE": 0.69, "LAK": 0.671}, {"member": "Zr", "r²SCAN": 7.96, "PBEsol": 8.12, "RPBE": 7.77, "LAK": 7.73}, {"member": "Nb", "r²SCAN": 10.9, "PBEsol": 11.3, "RPBE": 11.1, "LAK": 10.4}, {"member": "Mo", "r²SCAN": 17.0, "PBEsol": 17.7, "RPBE": 17.7, "LAK": 16.1}, {"member": "Ru", "note": "In r²SCAN it lies 0.9 eV above two separate defects, Ru on the Ni site and Ni on the Al site, so it's probably only metastable against parting into those.", "r²SCAN": 12.9, "PBEsol": 13.1, "RPBE": 13.2, "LAK": 12.8}, {"member": "Rh", "note": "In r²SCAN it lies 0.6 eV above two separate defects, Rh on the Ni site and Ni on the Al site, so it's probably only metastable against parting into those.", "r²SCAN": 8.28, "PBEsol": 8.25, "RPBE": 8.27, "LAK": 8.41}, {"member": "Pd", "r²SCAN": 4.52, "PBEsol": 4.49, "RPBE": 4.41, "LAK": 4.58}, {"member": "Ag", "r²SCAN": 2.34, "PBEsol": 2.29, "RPBE": 2.24, "LAK": 2.42}, {"member": "In", "r²SCAN": 0.404, "PBEsol": 0.406, "RPBE": 0.379, "LAK": 0.39}, {"member": "Sn", "r²SCAN": 0.697, "PBEsol": 0.708, "RPBE": 0.714, "LAK": 0.676}, {"member": "Sb", "r²SCAN": 1.87, "PBEsol": 1.85, "RPBE": 1.91, "LAK": 1.89}, {"member": "Hf", "r²SCAN": 6.36, "PBEsol": 6.57, "RPBE": 6.18, "LAK": 5.98}, {"member": "Ta", "r²SCAN": 8.95, "PBEsol": 9.33, "RPBE": 9.04, "LAK": 8.24}, {"member": "W", "r²SCAN": 14.3, "PBEsol": 14.9, "RPBE": 14.7, "LAK": 13.2}, {"member": "Re", "note": "It has a moment only in r²SCAN, and r²SCAN tends to overstate metals' moments.", "r²SCAN": 16.9, "PBEsol": 20.8, "RPBE": 21.1}, {"member": "Ir", "note": "In r²SCAN it lies 0.7 eV above two separate defects, Ir on the Ni site and Ni on the Al site, so it's probably only metastable against parting into those.", "r²SCAN": 10.1, "PBEsol": 10.0, "RPBE": 10.0, "LAK": 10.4}, {"member": "Pt", "r²SCAN": 5.99, "PBEsol": 5.93, "RPBE": 5.8, "LAK": 6.17}], "agreement": {"margin": 0.1, "PBEsol against r²SCAN": {"on_each_member's_sign": {"agree": 36, "disagree": 0}, "on_each_pair's_order": {"agree": 596, "disagree": 17, "too_close_to_tell": 17}, "mean_difference": 0.409, "mean_absolute_difference_as_percent_of_the_mean_size": 7.4, "mean_absolute_difference_in_changes_between_members_as_percent_of_their_mean_size": 14.5}, "RPBE against r²SCAN": {"on_each_member's_sign": {"agree": 36, "disagree": 0}, "on_each_pair's_order": {"agree": 595, "disagree": 20, "too_close_to_tell": 15}, "mean_difference": 0.393, "mean_absolute_difference_as_percent_of_the_mean_size": 7.8, "mean_absolute_difference_in_changes_between_members_as_percent_of_their_mean_size": 16.0}, "LAK against r²SCAN": {"on_each_member's_sign": {"agree": 30, "disagree": 0, "too_close_to_tell": 1}, "on_each_pair's_order": {"agree": 452, "disagree": 4, "too_close_to_tell": 9}, "mean_difference": -0.067, "mean_absolute_difference_as_percent_of_the_mean_size": 3.8, "mean_absolute_difference_in_changes_between_members_as_percent_of_their_mean_size": 6.7}}}]}